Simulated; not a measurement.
{"formula": "MgCoIn4", "space_group": "Pmma", "property": "relaxed structure and formation energy", "method": {"name": "r²SCAN", "program": "dft", "known_error": "On magnetic metals in our tests, it missed measured formation enthalpies by 0.08 eV per atom and volumes by 2% on average."}, "notes": ["The hull is built from a list of measured and predicted phases of these elements, in the same method. Most of those were relaxed by a learned potential and then loosely by DFT, which in a few left the potential's cell as it was.", "In our tests the cohesive energies of 22 transition metals missed by 0.4 eV per atom on average, and a compound carries its elements' errors in proportion.", "The states at the Fermi level are averaged over about 0.1 eV.", "A label such as In1 counts that element's sites, in the structure's order.", "The formation energy is relative to hcp Mg, ferromagnetic fcc Co (lower in r²SCAN than its usual form) and tetragonal In.", "Our list of phases has no other structure of this formula, so none was compared.", "r²SCAN puts the magnetic metals Cr, Fe and Co too low in energy beside many of their compounds, so one that has been made can seem unstable, most of all where that element is among its competing phases. In our tests, the formation energies of CoSb, Co₂P, Zr₂Co, HfCo₂, FeGe, FeSi and Cr₃Si lay about 0.1 to 0.2 eV per atom above measured ones, but those of Pt's alloys with Cr or Fe (CrPt₃, FePt, FePt₃ and Fe₃Pt) lay about as far below."], "caution": "Some of these results are doubtful; see the notes after them.", "structure": {"cell": {"a": 8.75, "b": 4.102, "c": 7.085}, "sites": [["Mg", "2e", 0.25, 0, 0.4334], ["Co", "2e", 0.25, 0, 0.8092], ["In", "2a", 0, 0, 0], ["In", "2f", 0.25, 0.5, 0.0877], ["In", "4j", 0.0726, 0.5, 0.6845]], "relaxed_in": "r²SCAN", "before_relaxation": {"source": "a guess, made by putting other elements into a known structure and scaling its cell", "space_group": "Pmma", "cell": {"a": 8.522, "b": 4.112, "c": 7.082}, "sites": [["Mg", "2e", 0.25, 0, 0.4078], ["Co", "2e", 0.25, 0, 0.8078], ["In", "2a", 0, 0, 0], ["In", "2f", 0.25, 0.5, 0.0566], ["In", "4j", 0.0667, 0.5, 0.6926]]}}, "values": {"formation_energy_eV_per_atom": -0.005, "energy_above_hull_meV_per_atom": 61, "cohesive_energy_eV_per_atom": 2.68, "band_gap_eV": 0.0, "states_at_fermi_level_per_eV_per_atom": 0.34, "unenhanced_sommerfeld_coefficient_mJ_per_K2_per_mol_of_atoms": 0.81, "density_g_per_cm3": 7.08, "volume_Å3_per_atom": 21.19, "magnetic_order": "antiferromagnetic", "kind_of_order_is_decided_in_this_method": false, "net_moment_μB_per_formula_unit": 0.0, "dimensions_of_bonding": 3, "is_polar": false, "nearest_neighbours_Å": {"Co–In": 2.57, "Mg–Co": 2.66}, "neighbours": {"Mg": "1 Co at 2.66 Å and 6 In (4 at 3.13 and 2 at 3.19 Å)", "Co": "8 In (2 at 2.57, 4 at 2.72 and 2 at 2.85 Å) and 1 Mg at 2.66 Å", "In1": "2 Co at 2.57 Å (180° apart) and 8 In (4 at 3.06 and 4 at 3.10 Å)", "In2": "2 Co at 2.85 Å, 8 In (4 at 3.06 and 4 at 3.25 Å) and 2 Mg at 3.19 Å", "In3": "2 Co at 2.72 Å, 6 In (1 at 2.91, 3 at 3.10 and 2 at 3.25 Å) and 2 Mg at 3.13 Å"}, "lowest_mixture_of_other_formulas": [{"formula": "MgCo2In5", "space_group": "P4_2/m", "share_of_atoms": 0.667, "formation_energy_eV_per_atom": -0.057, "structure_is_by_analogy": true}, {"formula": "Mg2In5", "space_group": "P4/mbm", "share_of_atoms": 0.292, "formation_energy_eV_per_atom": -0.096, "structure_is_by_analogy": true}, {"formula": "In", "share_of_atoms": 0.042}], "energy_above_that_mixture_meV_per_atom": 61}, "notes_on_the_results": {"notes": ["DFT reaches this structure both by itself and after a learned potential has taken the relaxation's first steps. No distortion of lower symmetry was looked for, except any that an order of spins or orbitals brings, so the crystal may be unstable against one.", "The magnetic order is undecided, since the lowest states are too close to rank with confidence. Only some starts reach its moments, and DFT often gives such a metal moments that the real one lacks, so this one's may not be real."]}, "run_times": {"relaxation_and_ground_state": ["The learned potential PET-OMat, first guess at the structure, which DFT may not use (12 atoms): 9 s on 4 vCPUs (AMD EPYC).", "r²SCAN single point, 9 runs (12 atoms): from 11 s (250 k-points, light settings) to 31 s (40 k-points, spin-polarised) on 4 vCPUs (AMD EPYC), summing to 2.8 min.", "r²SCAN single point, 15 runs (spin-polarised): from 18 s (12 atoms, 168 k-points, light settings) to 1.9 min (12 atoms, 320 k-points) on 16 vCPUs, summing to 15 min.", "r²SCAN relaxation, 6 runs (12 atoms): from 69 s (320 k-points, 5 steps) to 6.5 min (320 k-points, spin-polarised, 5 steps) on 16 vCPUs, summing to 19 min.", "r²SCAN single point with band energies (12 atoms, 320 k-points, bands at 186 k-points, spin-polarised): 1.8 min on 16 vCPUs (AMD EPYC).", "Together these used 9.8 vCPU-hours."]}}